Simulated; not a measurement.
{"formula": "BaBiF6", "space_group": "R-3m", "property": "altermagnetism and spin splitting", "method": {"name": "r²SCAN", "program": "dft", "known_error": "Its classing of a given order agreed with a second analysis for all 137 antiferromagnets in our tests, so it is as sure as the calculated order and structure."}, "notes": ["The values leave out spin–orbit coupling.", "The remaining notes are on the crystal's structure and ground state.", "r²SCAN can choose the wrong magnetic order, or give one to a crystal that really has none."], "caution": "The crystal's structure or ground state is in some doubt; see the notes after the results.", "values": {"is_altermagnet": false, "largest_spin_moment_within_a_sphere_μB": 0.13}, "structure": {"cell": {"a": 7.662, "c": 7.733}, "sites": [["Ba", "3a", 0, 0, 0], ["Bi", "3b", 0, 0, 0.5], ["F", "18h", 0.1227, 0.8773, 0.6783]], "relaxed_in": "r²SCAN", "starting_structure": "a calculated one from the Alexandria database"}, "ground_state": {"method": "r²SCAN", "program": "dft", "energy_above_hull_meV_per_atom": 97, "magnetic_order": "antiferromagnetic"}, "notes_on_the_results": {"notes": ["In the calculated order, spins are parallel out to 2.13 Å, and opposed in 2/3 of the F–F pairs at 2.67 Å and in 1/3 at 2.80 Å. The real crystal's pattern can be another.", "It isn't an altermagnet, since a translation takes one spin's atoms to the other's, which makes the two spins' bands the same at every k-point. None of the orders that were searched is one.", "The remaining notes are on the crystal's structure and ground state.", "In r²SCAN, a gap as narrow as this crystal's is often half the real one, or less.", "By the formula's charges, its Bi has a partly filled s shell, so in the real crystal those ions may split into two valences, and have no moments. In our tests the lowest forms of BaBiO₃, SrBiO₃ and BiO₂ had two Bi sites and no moments."]}}